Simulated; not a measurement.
{"material": "amorphous Hf₆₀La₄₀ oxynitride with 17% N", "nominal_atomic_percent": {"Hf": 22.56, "La": 15.04, "N": 10.61, "O": 51.79}, "how_its_cells_were_made": "The learned potential PET-MAD-S 1.6 cooled 6 melts of about 100 atoms (starting temperature 4400 to 4500 K) at 96 to 99 K/ps, with its pressure corrected to DFT's, to 45% of their starting temperature, and then to 300 K in a few ps. VASP, in r²SCAN+rVV10 without spin, then relaxed each glass's atoms and volume at 0 K. Springs kept the hot anions from pairing. So fast a quench leaves more disorder than a real glass has, and the composition may really crystallise or unmix.", "cell": "Number 5 of 6. One cell's values scatter about the glass's.", "atoms_in_the_cell": {"Hf": 23, "La": 15, "N": 11, "O": 52}, "structure": {"method": "A learned potential's quench, last relaxed in r²SCAN+rVV10 by our DFT code.", "cubic_cell_side_angstrom": 11.302, "positions_angstrom": {"Hf": [[10.66, 3.19, 3.04], [0.42, 5.52, 5.16], [7.67, 9.82, 6.37], [7.86, 2.22, 2.06], [5.87, 3.91, 3.69], [5.05, 4.92, 9.26], [9.81, 2.6, 11.07], [2.22, 2.14, 3.51], [2.33, 1.83, 9.04], [0.67, 1.05, 6.07], [8.13, 5.01, 8.42], [7.25, 8.07, 9.46], [8.46, 5.6, 4.56], [9.7, 11.23, 3.4], [0.77, 9.35, 8.04], [9.47, 11.03, 8.8], [6.03, 6.91, 6.5], [10.44, 6.44, 10.27], [10.85, 3.4, 8.18], [3.23, 9.71, 2.37], [1.04, 8.98, 4.57], [1.1, 4.02, 0.22], [9.99, 7.41, 7.04]], "La": [[3.8, 3.34, 6.33], [0.94, 0.13, 0.51], [5.94, 7.74, 3.31], [5.39, 0.5, 3.81], [2.53, 7.22, 0.09], [4.21, 10.42, 10.08], [6.8, 1.91, 9.66], [7.29, 5.43, 0.71], [2.19, 6.28, 7.94], [8.02, 1.96, 6.12], [10.24, 7.84, 2.24], [4.07, 2.52, 0.83], [3.04, 5.66, 3.29], [3.98, 9.81, 6.54], [7.54, 10.37, 0.59]], "N": [[11.26, 1.44, 4.19], [6.31, 8.61, 7.73], [9.64, 4.41, 9.75], [6.73, 6.03, 9.66], [9.63, 9.37, 7.29], [0.45, 2.52, 10.08], [9.86, 1.68, 1.76], [8.91, 1.01, 10.3], [2.85, 1.01, 10.78], [8.06, 3.68, 3.39], [3.81, 3.39, 3.72]], "O": [[5.47, 5.45, 2.37], [3.24, 0.6, 2.55], [5.91, 10.79, 5.79], [0.21, 10.68, 9.39], [4.69, 5.57, 7.29], [2.65, 8.83, 8.42], [2.99, 9.65, 4.43], [3.61, 7.72, 2.21], [8.63, 11.25, 5.13], [8.55, 9.59, 9.92], [5.33, 9.87, 2.5], [4.65, 7.67, 5.32], [9.09, 3.57, 7.26], [1.11, 4.09, 3.69], [6.06, 8.83, 10.87], [3.5, 3.41, 8.82], [9.56, 9.99, 1.78], [1.38, 2.39, 1.61], [10.12, 4.32, 4.67], [5.78, 0.56, 11.15], [11.25, 5.24, 7.19], [0.77, 7.8, 6.37], [8.13, 6.11, 6.65], [5.47, 3.73, 10.83], [1.18, 9.66, 2.53], [7.65, 0.35, 2.8], [7.37, 8.22, 5.19], [2.58, 1.4, 5.36], [1.15, 10.41, 6.3], [2.7, 4.87, 1.02], [8.17, 6.63, 2.88], [2.36, 5.24, 5.77], [3.42, 0.42, 8.08], [10.03, 6.82, 5.04], [5.91, 2.58, 5.3], [1.04, 7.03, 3.79], [0.27, 7.32, 0.45], [1.02, 5.41, 10.06], [3.71, 6.3, 9.73], [2.76, 9.66, 0.36], [6.53, 3.69, 8.17], [8.93, 7.01, 0.21], [7.9, 3.2, 0.31], [5.86, 2.34, 2.31], [10.51, 9.56, 4.22], [9.03, 6.92, 8.81], [1.31, 2.66, 7.26], [7.73, 0.28, 7.8], [10.72, 4.32, 1.21], [0.11, 7.59, 8.8], [10.43, 1.31, 7.44], [6.39, 5.51, 4.88]]}}, "density": {"method": "The volume that VASP's r²SCAN+rVV10 gave after the learned potential's quench.", "known_error": "It was 4% from the measured density (root mean square) in 45 oxide glasses and dense films.", "g_per_cm3": 8.25}, "thermal_conductivity": {"method": "Calculated by the harmonic theory of Allen and Feldman, in r²SCAN+rVV10 without spin, by our plane-wave PAW DFT code. That relaxed the cell's atoms again at its volume, to 0.003 eV/Å, and found its force constants by perturbation theory, at 500 eV and Γ. They were interpolated to 4×4×4 wavevectors, with the long-ranged forces of the Born charges. A mode's diffusivity sums its couplings to the others by the heat flux, and we gave that sum's delta function a Gaussian's standard deviation of 0.96 meV, which is four spacings of the lower half of the modes. The modes have Bose–Einstein statistics, and the structure is frozen at every temperature. Anharmonicity, the long free paths of sound waves, any electrons' heat and a film's interfaces are left out.", "known_error": "It usually reads low, and it failed its check on films. For about 55 bulk oxide glasses at room temperature, it gave a median 0.8 of the measured value, and 0.65 to 1.1 for eight in ten. About a quarter of those were measured as diffusivities, which we multiplied by our own heat capacities. For 19 oxide and nitride films the median was 0.8 too, but that range was 0.5 to 1.6, and it predicted the changes between one laboratory's films no better than assuming none. In–Zn and In–Ga–Zn oxides read 0.45 to 0.75, and no oxide of Hf or Zr could be checked. Other temperatures are nearly unchecked, and the cold values can be much lower still, as Si₃N₄'s was at 100 K.", "at_300_k_w_per_m_k": 0.752, "along_x_y_and_z_at_300_k_w_per_m_k": [0.765, 0.738, 0.752], "by_temperature_w_per_m_k": {"100 K": 0.407, "150 K": 0.54, "200 K": 0.637, "250 K": 0.705, "300 K": 0.752, "400 K": 0.809, "500 K": 0.84, "600 K": 0.858}}, "dielectric_response": {"method": "Perturbation theory in r²SCAN+rVV10 by our DFT code, on a shifted 2×2×2 mesh, with the ions' part from the harmonic modes at Γ. One soft mode can dominate that part in a cell.", "known_error": "These weren't themselves checked against measurements. In 356 oxide cells both constants were a median 2% above those of a method in VASP, whose static constant erred by about 25% against measured oxides. That one was 1.6 to 1.8 times too high for five of nine films with much La or Zr, and only 0.4 to 0.6 of the four highest measured constants, those of Nb₂O₅, SrTa₂O₆, LaLuO₃ and a bismuth borate.", "electronic_dielectric_constant": 4.85, "static_dielectric_constant": 24.0, "mean_born_charges_e": {"Hf": 4.7, "La": 4.24, "N": -3.2, "O": -2.62}}, "run_times": ["r²SCAN+rVV10 relaxation, perturbation theory with a field and Allen–Feldman sums in our DFT code (101 atoms): 825 s on 16 vCPUs (AMD EPYC)."]}